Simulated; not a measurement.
{"formula": "CaBiO2Br", "space_group": "P2_1/m", "property": "relaxed structure and formation energy", "method": {"name": "r²SCAN", "program": "dft", "known_error": "On oxides and halides in our tests, it missed measured formation enthalpies by 0.07 eV per atom and volumes by 1% on average. Its competing phases and elements may have used any of our builds. Put on one zero, their energies agreed within 0.13 meV per atom in nine of ten, but about one magnetic run in fifty ended in another state."}, "notes": ["A learned potential took the relaxation's first steps, and DFT finished it. No distortion of lower symmetry was looked for, except any that an order of spins or orbitals brings, so the crystal may be unstable against one.", "The values with spin–orbit coupling rest on a further run, with no atom moved. All the others leave it out. In our tests on four compounds of Pb, formation energies lay 0.12 eV per atom below measured enthalpies on average without the coupling, and 0.03 below with it.", "The hull is built from a list of measured and predicted phases of these elements, in the same method. Most of those were relaxed by a learned potential and then loosely by DFT, which in a few left the potential's cell as it was.", "Without spin–orbit coupling, which lowers free atoms of Tl, Pb, Bi and Po, the cohesive energy is too high.", "A label such as O1 counts that element's sites, in the structure's order.", "With spin–orbit coupling a gap in r²SCAN is usually too narrow, so it needn't be nearer the real one than the gap without."], "structure": {"cell": {"a": 6.757, "b": 4.131, "c": 7.803, "beta": 104.6}, "sites": [["Ca", "2e", 0.1619, 0.25, 0.4187], ["Bi", "2e", 0.1665, 0.25, 0.9055], ["O", "2e", 0.9761, 0.25, 0.1004], ["O", "2e", 0.9899, 0.25, 0.6432], ["Br", "2e", 0.5558, 0.25, 0.3074]], "relaxed_in": "r²SCAN", "before_relaxation": {"source": "a calculated one, made by putting other elements into a structure from the Materials Project or the Crystallography Open Database and relaxing it with the learned potential PET-OMat", "space_group": "P2_1/m", "cell": {"a": 6.833, "b": 4.187, "c": 7.869, "beta": 104.33}, "sites": [["Ca", "2e", 0.1606, 0.25, 0.4182], ["Bi", "2e", 0.1657, 0.25, 0.9042], ["O", "2e", 0.9765, 0.25, 0.1019], ["O", "2e", 0.9877, 0.25, 0.6404], ["Br", "2e", 0.5516, 0.25, 0.3019]]}}, "values": {"formation_energy_eV_per_atom": -2.124, "energy_above_hull_meV_per_atom": 0, "cohesive_energy_eV_per_atom": 4.4, "band_gap_eV": 3.92, "gap_is_direct": false, "least_direct_gap_eV": 4.26, "density_g_per_cm3": 5.69, "volume_Å3_per_atom": 21.08, "magnetic_order": "none", "formation_energy_with_spin_orbit_eV_per_atom": -2.041, "band_gap_with_spin_orbit_eV": 3.58, "least_direct_gap_with_spin_orbit_eV": 3.9, "dimensions_of_bonding": 3, "is_polar": false, "nearest_neighbours_Å": {"Bi–O": 2.09, "Ca–O": 2.3, "Ca–Br": 3.0}, "neighbours": {"Ca": "4 O (2 at 2.30, 1 at 2.33 and 1 at 2.48 Å) and 3 Br (1 at 3.00 and 2 at 3.23 Å)", "Bi": "4 O (1 at 2.09, 1 at 2.23 and 2 at 2.27 Å) and 3 Br (2 at 3.48 and 1 at 3.55 Å)", "O1": "3 Bi (1 at 2.23 and 2 at 2.27 Å) and 1 Ca at 2.48 Å", "O2": "1 Bi at 2.09 Å and 3 Ca (2 at 2.30 and 1 at 2.33 Å)", "Br": "3 Ca (1 at 3.00 and 2 at 3.23 Å) and 3 Bi (2 at 3.48 and 1 at 3.55 Å)"}, "shortest_distances_of_other_pairs_Å": {"Ca–Ca": 3.47, "Ca–Bi": 3.57, "Bi–Bi": 3.63}, "lowest_mixture_of_other_formulas": [{"formula": "Ca3BiO3Br3", "space_group": "R3m", "share_of_atoms": 0.545, "formation_energy_eV_per_atom": -2.419, "structure_is_from": "our own calculations"}, {"formula": "CaBi2O4", "space_group": "C2/c", "share_of_atoms": 0.255, "formation_energy_eV_per_atom": -1.875, "structure_is_from": "the Materials Project"}, {"formula": "Bi4O5Br2", "space_group": "P2_1", "share_of_atoms": 0.2, "formation_energy_eV_per_atom": -1.297, "structure_is_from": "the Materials Project"}], "energy_above_that_mixture_meV_per_atom": -68}, "notes_on_the_results": {"notes": ["Through its 4 O and 3 Br, Ca shares a face with 1 Bi, edges with 6 Ca and 3 Bi, and corners with 6 Bi. Through its 4 O and 3 Br, Bi shares a face with 1 Ca, edges with 3 Ca and 6 Bi, and corners with 6 Ca.", "The formation energy is relative to fcc Ca, rhombohedral Bi, O₂ molecules and solid Br₂.", "Another structure of this formula, one from our own calculations in space group Cmcm, lies 5 meV per atom above the crystal, which counts as a tie, and its volume is about 6% smaller.", "The relaxed crystal is itself among the listed phases, one from OQMD.", "No moments survive from a start with parallel spins.", "The band gap is indirect, from a point near k = (0.29, 0, 0.29) to a point near k = (0.5, 0.37, −0.5). The least direct gap lies at a point near k = (0.31, 0, 0.19). Here k is in the reciprocal axes of the conventional cell.", "Without spin–orbit coupling, a wide gap in r²SCAN of an oxide of Bi is typically within about 10% of the measured edge of absorption."]}, "run_times": {"relaxation_and_ground_state": ["r²SCAN single point, 3 runs (10 atoms): from 12 s (32 k-points) to 24 s (180 k-points) on 4 vCPUs (Intel Xeon), summing to 50 s.", "r²SCAN relaxation (10 atoms, 48 k-points, 5 steps): 17 s on 4 vCPUs (Intel Xeon).", "r²SCAN single point with band energies (10 atoms, 48 k-points, bands at 113 k-points): 8 s on 16 vCPUs (Intel Xeon).", "r²SCAN single point with band energies (10 atoms, 48 k-points, bands at 20 k-points): 10 s on 4 vCPUs (Intel Xeon).", "r²SCAN+SOC single point with band energies, 2 runs (10 atoms, 32 k-points): 5 s (bands at 16 k-points) and 12 s (with a search for the band edges over many further k-points) on 16 vCPUs.", "Together these used 12 vCPU-minutes."]}}